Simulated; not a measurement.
{"formula": "MgZn2TeO6", "space_group": "C2/c", "property": "orbital make-up of the electronic states", "method": {"name": "r²SCAN, with Löwdin's projections of the states", "program": "our DFT code", "known_error": "In our tests on 61 crystals, our DFT code and VASP agreed within 0.05 eV on a centre and 1 point on a share nine times in ten, but another choice of orbitals often changes a share by 10 to 60% of itself, and typically moves a centre by 0.1 eV, or by 0.3 for an early metal's d and 0.7 for a metal's p."}, "notes": ["Our DFT code projects the states on free atoms' orbitals, made orthogonal by Löwdin's method, and our own script averages over energy, so counts and shares are approximate.", "A shell's centre is the mean energy of the middle 80% of its filled states, over all its element's atoms, and its marks are the means around their 10% and 90% points. Its count includes its share of the bonds, so a formally empty shell has one too.", "What a shell has below the lowest energy that is counted, as in the 2s bands of N, O and F, is left out, so its count can be short.", "In our tests against measurement (in arXiv:1505.05245 and arXiv:2007.11150), r²SCAN put the d states of Zn and Cd 1.6 to 3.2 eV too high.", "Energies are from the valence-band top, and states are counted down to −12 eV, or −17 for Zn 3d and Te 5s. A shell may have gaps between its marks, so its centre is a mean and needn't be a level. Weight in a distant band can pull a mark far out, and the centre too.", "The shares of the highest filled and the lowest empty state are means over any states that are degenerate with them. Those within 0.3 eV can differ, since a flatter band nearby can outweigh that state.", "These states are calculated without spin–orbit coupling, which would split Te 5p.", "The remaining notes are on the crystal's structure and ground state.", "The gap of an oxide of Zn, Cd, In or tetravalent Sn in r²SCAN is often half the real one."], "caution": "Some of these results are doubtful; see the notes after them.", "structure": {"cell": {"a": 10.676, "b": 8.865, "c": 5.637, "beta": 110.11}, "sites": [["Mg", "4e", 0, 0.0944, 0.25], ["Zn", "8f", 0.2052, 0.4227, 0.1463], ["Te", "4e", 0, 0.7435, 0.25], ["O", "8f", 0.0877, 0.2493, 0.1061], ["O", "8f", 0.1054, 0.089, 0.6781], ["O", "8f", 0.1362, 0.4029, 0.7661]], "relaxed_in": "r²SCAN", "starting_structure": "a calculated one from the Alexandria database"}, "values": {"filled_shells": {"Zn 3d": {"electrons_per_atom": 9.9, "centre_eV": -4.19, "lower_mark_eV": -5.3, "upper_mark_eV": -1.9}, "Te 5s": {"electrons_per_atom": 0.7, "centre_eV": -9.5, "lower_mark_eV": -9.7, "upper_mark_eV": -7.4}, "Te 5p": {"electrons_per_atom": 1.2, "centre_eV": -5.34, "lower_mark_eV": -6.3, "upper_mark_eV": -2.9}, "O 2p": {"electrons_per_atom": 5.2, "centre_eV": -2.49, "lower_mark_eV": -5.8, "upper_mark_eV": -0.4}}, "shares_within_0.3_eV_of_the_valence_band_top_percent": {"O 2p": 86, "Zn 3d": 12, "the rest": 2}, "shares_within_0.3_eV_of_the_conduction_band_bottom_percent": {"O 2p": 24, "Te 5s": 16, "Zn 3d": 1, "the rest": 59}, "shares_of_the_highest_filled_state_percent": {"O 2p": 87, "Zn 3d": 12, "the rest": 1}, "shares_of_the_lowest_empty_state_percent": {"O 2p": 20, "Te 5s": 16, "Zn 3d": 1, "the rest": 63}}, "ground_state": {"method": "r²SCAN", "program": "our DFT code", "energy_above_hull_meV_per_atom": 89, "magnetic_order": "none"}, "notes_on_the_results": {"notes": ["The rest of the states lies in shells that aren't named, such as most elements' outer s, or in no orbital, as between the atoms. At the conduction-band bottom it is so large that the named shells are a poor description. Most metals' empty p shells aren't projected on, so their neighbours' counts and shares take in part of that weight.", "The remaining notes are on the crystal's structure and ground state.", "The crystal lies 89 meV per atom above another structure of this formula, one built by analogy with a form of Zn₂CoTeO₆, in space group C2/c too but with its atoms arranged differently."]}, "run_times": {"this_property": ["Our DFT code, r²SCAN single point with density of states (20 atoms, 80 k-points, 891-point k-mesh for the density of states): 35 s on 16 vCPUs (AMD EPYC)."]}}